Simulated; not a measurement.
{"property": "hyperfine couplings of a paramagnetic defect, as ESR and ENDOR would see them", "host": "β-Si₃N₄", "formula": "Si3N4", "defect": "O on a site of N next to Si on a site of N", "symbol": "O_N–Si_N", "charge": -1, "spin_S": "1/2", "lies_on": "site 2 of N's 2 kinds (3 Si at a mean 1.74 Å in the crystal) and site 2 of N's 2 kinds (3 Si at a mean 1.74 Å in the crystal)", "method": "Every coupling is calculated by DFT, and not measured, in the plane-wave PAW program VASP 6.6.1 (a patched build), with the tensors as in Szász, Hornos, Marsman and Gali (Phys. Rev. B 88, 075202). Each is under its method's name: the screened hybrid HSE06; DD-PBE0, an unscreened hybrid with a share of 1/ε∞ = 0.248 of exact exchange (with ε∞ from r²SCAN in our DFT code); the meta-GGA r²SCAN; or the GGA PBEsol. With less exact exchange a trapped carrier tends to spread further. The cell has 168 sites, on r²SCAN's lattice from our DFT code, with the Γ point alone, a cutoff of 400 eV and the PAW files N, O and Si_GW. The starting structure and the spin came from an earlier search over sites, shapes and spins, in r²SCAN and HSE06 in our DFT code. HSE06 relaxed it at that spin, aiming at forces under 0.05 eV/Å. Each method was then made self-consistent at that one structure and spin, from HSE06's orbitals. The contact term includes VASP's perturbative term for the core's polarisation at N and O, which VASP finds with a GGA's potential in every method. It leaves out the frozen core's polarisation at Si. The calculation is scalar-relativistic, with no spin–orbit coupling, and so has no g shift and no orbital term. It has no vibrations either. Nuclear spins, moments and abundances are from EasySpin's table, after Stone (IAEA INDC(NDS)-0658 and 0650).", "lab_check": "For nuclei other than transition-metal guests' own, the method passed its check against 73 measured couplings of 45 centres: HSE06's median error in a coupling's size was 7%, with 65 within 30%. DD-PBE0's was 7%, r²SCAN's 10% and PBEsol's 19%. HSE06's median error in 16 measured quadrupole couplings' sizes was 8%, and 58 of 71 centres had the point group of their source's model. Signs weren't checked, and many of the measured values were read from abstracts or from others' tables. Another 8 measured centres have no finished calculation.", "known_error": "In tests in HSE06 on a few centres, the largest coupling of the atom with the most spin changed by up to 7% in a cell twice as large (5 centres, in SiC, AlN, Si₃N₄ and HfO₂), by up to 3% with a higher cutoff and finer grids (9 centres), and by under 1% when relaxed further (10). In the first two of those tests, weaker couplings changed by up to 11% and 6%. All of those were at the Γ point. For five more centres in smaller cells of InGaZnO₄, In₂O₃ and ZnO, three of them at a mean-value point, the higher cutoff and finer grids changed none by over 4%. In narrower gaps the spin reaches further, and the errors are larger: for Se⁺ in Si, in PBEsol, 512 sites on a mesh changed the nearest Si's coupling by about 20%, and a weaker one by over a factor of two. Each PAW file was tested on a few small radicals or free ions, against all-electron X2C in PySCF in the same functional, with the coupling's operator by our own code. Each isotope below has VASP's error in a for the worst test with s-like spin, and for the worst with pure p or d spin, whose a comes from polarisation alone, where there was such a test. Those errors are percentages of the all-electron HSE06 value, and a positive one lies on the side away from zero. With p or d spin, much of r²SCAN's and PBEsol's difference from HSE06 in a is this error in the core's treatment, so b and the atoms' spins compare the functionals more fairly. The field gradients weren't tested in that way. Quadrupole couplings of B, Zn, Ga, Ge and In may be somewhat off. Searching 61 defects again, with three times the random moves, found a lower state at 7 of their 183 stable charges (4%).", "definitions": "Couplings are for H = S·A·I, with the state's whole spin S, and include the sign of the isotope's magnetic moment. The isotropic part a is the contact term. The axial part b is half of the dipolar principal value of largest size, so an axial tensor has a + 2b along its axis and a − b across it. At g = 2, 28.0 MHz splits a line by 1 mT. Vzz is the electric field gradient's principal value of largest size, and η is |Vxx − Vyy|/|Vzz|. In the methods other than HSE06, b and Vzz are from the principal values whose axes lie nearest to HSE06's. An atom's spin is the net spin, in electrons, of all the space that is nearer to it than to any other atom, so a vacancy's is shared among its neighbours. The parts by angular momentum are those within its PAW sphere, which misses much of a diffuse orbital and can take in some of a neighbour's. Places are in Å from the defect's middle. They and the axes are in the Cartesian frame of the primitive cell below. A small v is a vacancy.", "structure_in_HSE06": {"in_words": "One Si lies between the sites, with 4 Si at 2.17 to 2.54 Å and 1 N at 2.80 Å. One O lies 0.76 Å from a 3-fold site of N, with 2 Si at 1.59 to 1.66 Å. A 3-fold site of N is empty, 1.09 Å from the Si and 3.19 Å from the O. Those two atoms are 2.89 Å apart. A host's atom between the sites, with an empty site beside it, has sometimes just swung aside, with its bonds whole.", "atoms_as_element_x_y_z_spin": ["Si 0.39 -0.67 0.62 0.11", "O 0.30 1.45 -1.34 0.07", "Si 1.46 1.75 -2.39 0.00", "Si -0.77 0.23 -0.97 0.02", "Si -0.66 0.26 2.30 0.01", "Si -0.48 -2.68 0.69 0.13", "Si 1.44 1.62 0.92 0.41"]}, "spin_on_all_atoms_by_element": {"HSE06": {"N": 0.2, "O": 0.07, "Si": 0.73}, "DD-PBE0": {"N": 0.2, "O": 0.07, "Si": 0.73}, "r²SCAN": {"N": 0.2, "O": 0.07, "Si": 0.73}, "PBEsol": {"N": 0.21, "O": 0.07, "Si": 0.72}}, "isotopes": {"²⁹Si": {"I": "1/2", "γ/2π_MHz/T": -8.465, "natural_abundance_percent": 4.6832, "tests_on_radicals": {"with s-like spin": {"all_electron_a_in_HSE06_MHz": -416, "VASP's_error_percent": {"HSE06": 1, "r²SCAN": -5, "PBEsol": 2}}, "with pure p spin": {"all_electron_a_in_HSE06_MHz": -145, "VASP's_error_percent": {"HSE06": 3, "r²SCAN": -15, "PBEsol": 8}}, "VASP's_error_in_b_in_HSE06_percent": -1}}, "¹⁷O": {"I": "5/2", "γ/2π_MHz/T": -5.774, "Q_barn": -0.0256, "natural_abundance_percent": 0.038, "tests_on_radicals": {"with s-like spin": {"all_electron_a_in_HSE06_MHz": -275, "VASP's_error_percent": {"HSE06": 3, "r²SCAN": 15, "PBEsol": 6}}, "with pure p spin": {"all_electron_a_in_HSE06_MHz": -58.8, "VASP's_error_percent": {"HSE06": 5, "r²SCAN": 69, "PBEsol": 19}}, "VASP's_error_in_b_in_HSE06_percent": 2}}, "¹⁴N": {"I": "1", "γ/2π_MHz/T": 3.078, "Q_barn": 0.02044, "natural_abundance_percent": 99.632, "tests_on_radicals": {"with s-like spin": {"all_electron_a_in_HSE06_MHz": 127, "VASP's_error_percent": {"HSE06": 2, "r²SCAN": 13, "PBEsol": 5}}, "with pure p spin": {"all_electron_a_in_HSE06_MHz": 26.2, "VASP's_error_percent": {"HSE06": 6, "r²SCAN": 67, "PBEsol": 22}}, "VASP's_error_in_b_in_HSE06_percent": 3}}}, "about_the_shells": "No symmetry was imposed on the runs. The approximate point group has those of the crystal's operations that keep the nearby atoms within 0.07 Å (0.2 Å in a flexible network, if its bonds match), and the main spins and their couplings within 15%, in HSE06 or on a mesh if one was run. Spins and tensors are averaged over it, since the supercell and its k-point often have less symmetry than the defect. Where they split like nuclei by more than that, the group found is too low. A shell is the nuclei of one element that lie about as far from the defect's middle and whose principal values match within about 5% of the largest, by symmetry or by chance. Its values are their mean, and its place, neighbours and axis are those of one of them. Only the defect's own atoms, those with the most spin and the most strongly coupled are given, and none that lies nearly as close to the defect's image in the next cell. The values are for one frozen structure, whose spin can be gathered on fewer atoms than ESR finds. A real centre that hops or tunnels between like distortions shows their average, and one on another of the host's sites may differ.", "approximate_point_group": "C1", "shells": [{"nucleus": "²⁹Si", "count": 1, "role": "the defect's own", "place_Å": "0.39 -0.67 0.62", "from_the_nearest_atom_with_the_most_spin_Å": 2.54, "neighbours": "3 Si at 2.17 to 2.19 Å", "spin_on_each_atom": {"HSE06": 0.112, "DD-PBE0": 0.112, "r²SCAN": 0.1, "PBEsol": 0.114}, "spin_in_its_sphere_in_HSE06": {"s": 0.015, "p": -0.004, "d": 0.022}, "isotropic_a_MHz": {"HSE06": -140, "DD-PBE0": -141, "r²SCAN": -129, "PBEsol": -133}, "axial_b_MHz": {"HSE06": 8.89, "DD-PBE0": 8.92, "r²SCAN": 9.24, "PBEsol": 4.39}, "principal_values_in_HSE06_MHz": [-153, -146, -122], "axis_of_b_in_HSE06": "0.39 0.92 -0.02"}, {"nucleus": "¹⁷O", "count": 1, "role": "the defect's own", "place_Å": "0.30 1.45 -1.34", "from_the_nearest_atom_with_the_most_spin_Å": 2.54, "neighbours": "2 Si at 1.59 to 1.66 Å", "spin_on_each_atom": {"HSE06": 0.072, "DD-PBE0": 0.072, "r²SCAN": 0.072, "PBEsol": 0.07}, "spin_in_its_sphere_in_HSE06": {"s": 0.006, "p": 0.034}, "isotropic_a_MHz": {"HSE06": -54.0, "DD-PBE0": -54.0, "r²SCAN": -59.4, "PBEsol": -48.6}, "core's_part_of_a_in_HSE06_MHz": 5.31, "axial_b_MHz": {"HSE06": -7.69, "DD-PBE0": -7.73, "r²SCAN": -7.93, "PBEsol": -7.18}, "principal_values_in_HSE06_MHz": [-69.3, -46.6, -45.9], "axis_of_b_in_HSE06": "0.43 0.25 0.87", "quadrupole_coupling_eQVzz/h_MHz": {"HSE06": -4.55, "DD-PBE0": -4.56, "r²SCAN": -4.43, "PBEsol": -4.21}, "η_in_HSE06": 0.43}, {"nucleus": "²⁹Si", "count": 1, "role": "the one with the most spin in HSE06", "place_Å": "1.44 1.62 0.92", "neighbours": "3 N at 1.75 to 1.78 Å", "spin_on_each_atom": {"HSE06": 0.411, "DD-PBE0": 0.411, "r²SCAN": 0.419, "PBEsol": 0.375}, "spin_in_its_sphere_in_HSE06": {"s": 0.113, "p": 0.142, "d": 0.003}, "isotropic_a_MHz": {"HSE06": -1060, "DD-PBE0": -1062, "r²SCAN": -1085, "PBEsol": -971}, "axial_b_MHz": {"HSE06": -48.4, "DD-PBE0": -48.5, "r²SCAN": -48.7, "PBEsol": -42.6}, "principal_values_in_HSE06_MHz": [-1157, -1012, -1011], "axis_of_b_in_HSE06": "0.58 0.36 0.73"}, {"nucleus": "²⁹Si", "count": 1, "place_Å": "-0.48 -2.68 0.69", "from_the_nearest_atom_with_the_most_spin_Å": 4.72, "neighbours": "3 N at 1.74 to 1.78 Å and 1 Si at 2.19 Å", "spin_on_each_atom": {"HSE06": 0.125, "DD-PBE0": 0.125, "r²SCAN": 0.127, "PBEsol": 0.119}, "spin_in_its_sphere_in_HSE06": {"s": 0.026, "p": 0.044, "d": 0.003}, "isotropic_a_MHz": {"HSE06": -244, "DD-PBE0": -244, "r²SCAN": -253, "PBEsol": -227}, "axial_b_MHz": {"HSE06": -15.8, "DD-PBE0": -15.8, "r²SCAN": -16.0, "PBEsol": -14.4}, "principal_values_in_HSE06_MHz": [-276, -229, -227], "axis_of_b_in_HSE06": "-0.16 0.99 0.00"}, {"nucleus": "²⁹Si", "count": 1, "place_Å": "-0.66 0.26 2.30", "from_the_nearest_atom_with_the_most_spin_Å": 2.86, "neighbours": "3 N at 1.75 to 1.76 Å and 1 Si at 2.19 Å", "spin_on_each_atom": {"HSE06": 0.013, "DD-PBE0": 0.013, "r²SCAN": 0.013, "PBEsol": 0.017}, "spin_in_its_sphere_in_HSE06": {"s": 0.004, "p": 0.004, "d": 0.001}, "isotropic_a_MHz": {"HSE06": -34.7, "DD-PBE0": -35.1, "r²SCAN": -39.0, "PBEsol": -43.0}, "axial_b_MHz": {"HSE06": -2.8, "DD-PBE0": -2.81, "r²SCAN": -3.05, "PBEsol": -2.53}, "principal_values_in_HSE06_MHz": [-40.3, -33.3, -30.6], "axis_of_b_in_HSE06": "0.82 -0.27 -0.50"}, {"nucleus": "²⁹Si", "count": 1, "place_Å": "-0.77 0.23 -0.97", "from_the_nearest_atom_with_the_most_spin_Å": 3.22, "neighbours": "1 O at 1.66 Å, 2 N at 1.73 to 1.75 Å and 1 Si at 2.17 Å", "spin_on_each_atom": {"HSE06": 0.017, "DD-PBE0": 0.017, "r²SCAN": 0.017, "PBEsol": 0.021}, "spin_in_its_sphere_in_HSE06": {"s": 0.003, "p": 0.007, "d": 0.001}, "isotropic_a_MHz": {"HSE06": -29.0, "DD-PBE0": -29.5, "r²SCAN": -35.5, "PBEsol": -32.7}, "axial_b_MHz": {"HSE06": -3.6, "DD-PBE0": -3.61, "r²SCAN": -3.94, "PBEsol": -3.44}, "principal_values_in_HSE06_MHz": [-36.2, -26.2, -24.6], "axis_of_b_in_HSE06": "0.69 -0.47 0.56"}, {"nucleus": "¹⁴N", "count": 1, "place_Å": "1.68 3.37 0.74", "from_the_nearest_atom_with_the_most_spin_Å": 1.78, "neighbours": "3 Si at 1.72 to 1.78 Å", "spin_on_each_atom": {"HSE06": 0.04, "DD-PBE0": 0.04, "r²SCAN": 0.039, "PBEsol": 0.041}, "spin_in_its_sphere_in_HSE06": {"s": 0.005, "p": 0.02}, "isotropic_a_MHz": {"HSE06": 15.1, "DD-PBE0": 15.1, "r²SCAN": 16.8, "PBEsol": 13.9}, "core's_part_of_a_in_HSE06_MHz": -1.37, "axial_b_MHz": {"HSE06": 1.79, "DD-PBE0": 1.8, "r²SCAN": 1.8, "PBEsol": 1.74}, "principal_values_in_HSE06_MHz": [18.7, 13.4, 13.3], "axis_of_b_in_HSE06": "0.24 0.79 0.57", "quadrupole_coupling_eQVzz/h_MHz": {"HSE06": -2.22, "DD-PBE0": -2.22, "r²SCAN": -2.18, "PBEsol": -2.04}, "η_in_HSE06": 0.16}, {"nucleus": "¹⁴N", "count": 1, "place_Å": "0.63 1.44 2.45", "from_the_nearest_atom_with_the_most_spin_Å": 1.75, "neighbours": "3 Si at 1.65 to 1.75 Å", "spin_on_each_atom": {"HSE06": 0.039, "DD-PBE0": 0.039, "r²SCAN": 0.038, "PBEsol": 0.039}, "spin_in_its_sphere_in_HSE06": {"s": 0.003, "p": 0.019}, "isotropic_a_MHz": {"HSE06": 9.04, "DD-PBE0": 9.04, "r²SCAN": 10.4, "PBEsol": 7.57}, "core's_part_of_a_in_HSE06_MHz": -1.42, "axial_b_MHz": {"HSE06": 1.89, "DD-PBE0": 1.9, "r²SCAN": 1.87, "PBEsol": 1.75}, "principal_values_in_HSE06_MHz": [12.8, 7.3, 7.0], "axis_of_b_in_HSE06": "0.03 -0.41 0.91", "quadrupole_coupling_eQVzz/h_MHz": {"HSE06": -1.93, "DD-PBE0": -1.94, "r²SCAN": -1.91, "PBEsol": -1.78}, "η_in_HSE06": 0.62}], "agreement_between_methods": {"about": "Each is against HSE06. The overlap is 1 − Σ|s − s′|/Σ(|s| + |s′|) over all atoms, and is 1 where their spins are the same. The counts and the mean are over the shells above that have a principal value of 5 MHz or more in HSE06, and the mean is of the changes' sizes, in the principal value whose axis lies nearest to that of HSE06's largest. DD-PBE0 has nearly HSE06's share of exact exchange in this host, so their agreement is little test.", "DD-PBE0": {"overlap_of_the_atoms'_spins": 1.0, "shells_with_the_same_sign_of_a": "8 of 8", "same_strongest_shell": true, "mean_change_in_the_largest_principal_value_percent": 0}, "r²SCAN": {"overlap_of_the_atoms'_spins": 0.98, "shells_with_the_same_sign_of_a": "8 of 8", "same_strongest_shell": true, "mean_change_in_the_largest_principal_value_percent": 9}, "PBEsol": {"overlap_of_the_atoms'_spins": 0.95, "shells_with_the_same_sign_of_a": "8 of 8", "same_strongest_shell": true, "mean_change_in_the_largest_principal_value_percent": 10}}, "host_crystal": {"space_group": "P6_3/m", "primitive_cell_Å": ["0.0000 0.0000 -2.9061", "3.8027 -6.5865 0.0000", "-7.6055 0.0000 0.0000"], "supercell_matrix": [[0, 2, 1], [0, 1, -1], [-4, -1, 0]], "nearest_image_Å": 13.2}, "run_times": ["a rough start in PBEsol or PBEsol+U, an HSE06 relaxation, and the couplings in HSE06 and then in the three other methods, in VASP (168 atoms): 5,579 s on 16 vCPUs (AMD EPYC)."]}